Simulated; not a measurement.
{"formula": "Ca2GaGe3", "space_group": "Cm", "property": "orbital make-up of the electronic states", "method": {"name": "r²SCAN, with Löwdin's projections of the states", "program": "our DFT code", "known_error": "In our tests on 61 crystals, our DFT code and VASP agreed within 0.05 eV on a centre and 1 point on a share nine times in ten, but another choice of orbitals often changes a share by 10 to 60% of itself, and typically moves a centre by 0.1 eV, or by 0.3 for an early metal's d and 0.7 for a metal's p."}, "notes": ["Our DFT code projects the states on free atoms' orbitals, made orthogonal by Löwdin's method, and our own script averages over energy, so counts and shares are approximate.", "A shell's centre is the mean energy of the middle 80% of its filled states, over all its element's atoms, and its marks are the means around their 10% and 90% points. Its count includes its share of the bonds, so a formally empty shell has one too.", "Energies are from the Fermi level, and states are counted down to −17 eV. A shell may have gaps between its marks, so its centre is a mean and needn't be a level. Weight in a distant band can pull a mark far out, and the centre too.", "Densities of states are of both spins, and are converged to about 5%, except beside narrow peaks and in dips. Those at the Fermi level are averaged over about 0.1 eV, so beside a steep edge they take in its tail.", "The rest of the states lies in shells that aren't named, such as most elements' outer s, or in no orbital, as between the atoms. Most metals' empty p shells aren't projected on, so their neighbours' counts and shares take in part of that weight.", "The empty d shell of Ca is projected on for the shares, and not for the counts.", "The d shell of Ca is wide enough to take in part of the neighbours' states, so its weight at the Fermi level can be too high."], "values": {"filled_shells": {"Ga 4s": {"electrons_per_atom": 1.3, "centre_eV": -6.48, "lower_mark_eV": -10.3, "upper_mark_eV": -1.7}, "Ga 4p": {"electrons_per_atom": 2.3, "centre_eV": -3.65, "lower_mark_eV": -9.5, "upper_mark_eV": -0.8}, "Ge 4s": {"electrons_per_atom": 1.5, "centre_eV": -8.53, "lower_mark_eV": -11.3, "upper_mark_eV": -3.0}, "Ge 4p": {"electrons_per_atom": 3.1, "centre_eV": -3.19, "lower_mark_eV": -7.5, "upper_mark_eV": -0.9}}, "states_at_the_fermi_level_per_eV_per_atom": 0.34, "mean_states_per_eV_per_atom_in_ranges_from_the_fermi_level": {"−1.5 to 0 eV": 0.37, "−0.3 to 0 eV": 0.38, "0 to 0.3 eV": 0.32, "0 to 1.5 eV": 0.48}, "shares_at_the_fermi_level_percent": {"Ge 4p": 38, "Ca 3d": 31, "Ga 4p": 13, "Ge 4s": 8, "Ga 4s": 4, "the rest": 7}, "states_at_the_fermi_level_per_eV_per_atom_of_its_element": {"Ca 3d": 0.31, "Ga 4s": 0.079, "Ga 4p": 0.25, "Ge 4s": 0.054, "Ge 4p": 0.25}}, "structure": {"cell": {"a": 11.164, "b": 4.13, "c": 7.103, "beta": 127.23}, "sites": [["Ca", "2a", 0, 0, 0], ["Ca", "2a", 0.1254, 0, 0.6327], ["Ga", "2a", 0.4024, 0, 0.2285], ["Ge", "2a", 0.3963, 0, 0.6028], ["Ge", "2a", 0.7149, 0, 0.4019], ["Ge", "2a", 0.7343, 0, 0.0374]], "relaxed_in": "r²SCAN", "starting_structure": "a calculated one from the Alexandria database"}, "ground_state": {"method": "r²SCAN", "program": "our DFT code", "energy_above_hull_meV_per_atom": 140, "magnetic_order": "none"}, "notes_on_the_results": {"notes": ["Within 1.5 eV of the Fermi level the density of states, per eV and atom and averaged over about 0.1 eV, is highest (0.63) at the upper end of that range. Within 1.5 eV of the Fermi level it is lowest (0.27) at −0.65 eV."]}, "run_times": {"this_property": ["Our DFT code, r²SCAN single point with density of states, 2 runs (6 atoms, 10×10×10 k-mesh, 18×18×18 k-mesh for the density of states): 69 to 87 s each on 16 vCPUs (AMD EPYC).", "Of these, the runs added for the analysis of the shells (methods run: r²SCAN) used 23 vCPU-minutes.", "Of these, the runs added for the analysis of the Fermi level (methods run: r²SCAN) used 18 vCPU-minutes.", "A calculation may also rest on runs that weren't added for it."]}}